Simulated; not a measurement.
{"series": "Guests put into the same voids of amorphous ZrB₂, in which only the guest changes", "guest": "B", "host": "amorphous ZrB₂", "what": "One extra B atom, put in turn into each cell's roomiest void and the roomiest that lies 4.5 Å or more from that, and the lowest way that was found out of the place in which it comes to rest. That can be the site of a host atom, which it has pushed away. These are single hops, often uphill or with neighbours moving too, and not a path across the film.", "method": "Plane-wave PAW DFT in our DFT code, in neutral cells at the host's own lattice, with a Gaussian smearing of 0.1 eV and no vibrational terms. r²SCAN relaxed the atoms to about 0.025 eV/Å, and ran climbing-image elastic bands to 0.06, at the one k-point (¼, ¼, ¼) and without the program's default test that a top has only one unstable direction. Its energies are single points with a search for lower electronic states, on a shifted 2×2×2 mesh, with a smooth cutoff centred on 510 eV, and are extrapolated to no smearing. PBEsol and RPBE have the same structures, scaled to the host's volume in that functional, with no relaxation or search of their own, so a very low barrier can come out negative. They start from r²SCAN's state, or for a foreign guest from V to Ni afresh, with a moment on it.", "search": "The learned potential PET-MAD-S 1.6 let the guest fall, up to six times, to any lower state that it found within 2 Å or behind a barrier under 0.3 eV. It then pulled it in up to 16 directions until it rested in a well 2 Å or more away, and relaxed up to six of those paths. r²SCAN ran up to four of the lowest. From r²SCAN's start, another learned potential then made bands to up to 32 points around the guest, and r²SCAN ran up to three of the lowest. Where r²SCAN met a lower start, both searches proposed again from there, for up to six rounds in all. r²SCAN's lowest band from the last start that moves the guest 1.8 Å or more is given, with any that ends in a well preferred.", "definitions": "The solution energy is the cell's with the guest, less the host's and that of an atom of the guest's element. Where the host relaxed to a lower state once the guest was taken out, that state is the reference (host_settled_by_eV). The barrier is the path's top over its start, and the top over the element is the sum of those two. Any settling of the glass along the path counts in its top and end. An element's reference is its crystal, relaxed in each functional: α-rhombohedral B. A rate is (kT/h) exp(−barrier/kT), with that prefactor assumed, for a guest that is already at the start. It ignores the hop back, and so is no rate of diffusion. Neighbours lie within 0.45 Å of the sum of the two covalent radii. Charges and volumes are Bader's, and are null where the program warned of unstable basins at or beside the guest, and for Be, whose charges proved erratic. Moments are Hirshfeld's, and in a host that is otherwise no magnet a small one on the cell alone may be an artefact. atoms_near lists those within 3.6 Å of the guest, by their x, y and z from it in Å. band is at the one k-point, and gives each image's distance of the guest from its start in Å, and its energy in eV. Of the other bands, an unfinished one was usually stopped as too high, so its top is no saddle, and one to no well ends under 0.05 eV below its top. band's_warnings are the program's own codes. estimated_change_at_a_relaxed_volume_eV comes from the pressures and the bulk modulus, and isn't included in any value.", "lab_check": "This missed its check. It rests on three loose measurements of Cu's activation energy, with a mark of 25% on average. The last probably includes the energy of solution, and our mean top over the element is 58% under it. We found no value that we could use for amorphous Ta–N, Ta–Si–N, Ti–Si–N, W–N or a carbide. In 32 scored cases in metallic glasses the same barrier was on average 53% off, and too low in all. So these single hops' barriers and rates shouldn't be taken for those of long-range diffusion. No solution energy was checked.", "known_errors": "Sites differ, so in nitrides and carbides a case's mean solution energy has a standard error of about 0.24 eV (34% of its typical size), and its mean barrier one of 0.23 eV (18%). In other hosts those are 0.16 eV (26%) and 0.18 eV (16%). A missed path leaves a barrier too high, and a missed site leaves a solution energy too high and usually its barrier too low. A settling of the glass that no run exposed counts as binding, and leaves a solution energy too low. The later rounds of the search lowered the first round's top by over 0.1 eV in 161 of 791 voids. In 5% of hops the motion across the top is chiefly the host's, so the barrier of the guest's own step may differ. In 15 cases, a search twice as hard from another seed moved 90 solution energies by a mean of 0.24 eV (31% of their mean size): 22 down and 14 up by over 0.1 eV, and at worst by 2.0. It moved 88 barriers by a mean of 0.29 eV (22% of their mean size): 22 down and 24 up by over 0.1 eV, and at worst by 2.5. It moved those 15 cases' mean barriers by a mean of 0.16 eV (12% of their mean size). Going from the one k-point to the mesh moved 1309 barriers of voids and vacancies by a mean of 0.05 eV (5% of their mean size), and a 3×3×3 mesh then moved 16 voids' barriers by a mean of 0.02 eV (1% of their mean size). VASP's r²SCAN, on the same structures, differed from 23 barriers by a mean of 0.005 eV (0.5% of their mean size). The test of a top's order left 13 voids' barriers unchanged, 12 of them in metallic glasses. Three more, in trial cells of nitrides, gave no comparison, as the repeat found a lower start. No larger cell was tried.", "the_host": {"cells": "3 periodic cells with no surface, chosen from four or five for a low energy and no strong Bragg peak, though so small a cell can be partly ordered or demixed. Learned potentials quenched them from the melt (NEP89, under 1 GPa, at about 9 and 40 K/ps). The learned PET-MAD-S 1.6 annealed each briefly and kept whichever of 600 or more local disturbances, swaps of unlike atoms among them, lowered it, and r²SCAN relaxed it to about zero stress. Such a glass can still settle further, and a deposited film can be more porous, less pure or crystalline.", "atoms_in_a_cell": {"B": 80, "Zr": 40}, "in_r²SCAN_without_spin": {"density_g_cm3": 5.58, "one_cell's_rough_bulk_modulus_GPa": 190, "states_at_the_Fermi_level_per_eV_and_atom": 0.25, "mean_Bader_charges_e": {"Zr": 1.57}}}, "over_the_voids": {"solution_energy_eV": {"count": 6, "mean": {"r²SCAN": -0.28, "PBEsol": -0.54, "RPBE": -0.31}, "r²SCAN's_range": [-0.52, -0.04], "r²SCAN's_standard_error": 0.08, "methods'_agreement_beyond_0.05_eV": {"on_each_member's_sign": {"agree": 5, "disagree": 0, "too_close_to_tell": 1}, "on_each_pair's_order": {"agree": 11, "disagree": 2, "too_close_to_tell": 2}}}, "barrier_eV": {"count": 6, "mean": {"r²SCAN": 1.16, "PBEsol": 1.28, "RPBE": 1.12}, "r²SCAN's_range": [0.78, 1.72], "r²SCAN's_standard_error": 0.15, "methods'_agreement_beyond_0.05_eV": {"on_each_member's_sign": {"agree": 6, "disagree": 0}, "on_each_pair's_order": {"agree": 11, "disagree": 3, "too_close_to_tell": 1}}}, "top_over_the_element_eV": {"count": 6, "mean": {"r²SCAN": 0.88, "PBEsol": 0.74, "RPBE": 0.81}, "r²SCAN's_range": [0.38, 1.21], "r²SCAN's_standard_error": 0.12, "methods'_agreement_beyond_0.05_eV": {"on_each_member's_sign": {"agree": 6, "disagree": 0}, "on_each_pair's_order": {"agree": 12, "disagree": 3}}}}, "voids": [{"cell": 1, "solution_energy_eV": {"r²SCAN": -0.52, "PBEsol": -0.71, "RPBE": -0.5}, "barrier_eV": {"r²SCAN": 1.72, "PBEsol": 1.96, "RPBE": 1.66}, "top_over_the_element_eV": {"r²SCAN": 1.21, "PBEsol": 1.24, "RPBE": 1.16}, "end_over_start_eV": {"r²SCAN": 1.05, "PBEsol": 1.18, "RPBE": 0.99}, "log10_of_the_hop's_rate_per_s": {"100 °C": {"r²SCAN": -10.4, "PBEsol": -13.5, "RPBE": -9.6, "spread": 3.9}, "400 °C": {"r²SCAN": 0.3, "PBEsol": -1.5, "RPBE": 0.7, "spread": 2.2}}, "in_r²SCAN": {"start's_distance_from_the_void_Å": 0.3, "at_the_start": {"neighbours": {"B": {"count": 3, "shortest_Å": 1.76, "mean_Å": 1.8}, "Zr": {"count": 5, "shortest_Å": 2.36, "mean_Å": 2.53}}, "charge_e": -0.8, "volume_Å³": 9.7, "moment_μB": 0.0, "atoms_near": "B 1.03 0.55 -1.32; B -0.19 -0.58 -1.71; B 0.57 -0.63 1.61; Zr 1.63 1.48 0.85; B -0.27 -2.21 0.97; Zr -1.10 1.96 -1.12; Zr -2.34 -0.92 0.16; Zr 1.76 -1.84 -0.18; Zr -1.26 1.25 2.02; B -0.74 -1.38 2.40; B 1.47 -0.88 -2.48; B -1.75 -0.15 -2.45; B 1.34 2.30 -1.75; B 2.28 -0.65 2.21; B -0.22 3.17 0.95; B -3.01 1.73 0.37; B 3.41 -0.24 0.87; B 0.86 3.41 -0.49"}, "host_atoms_displaced_over_1_Å_at_the_start": {}, "rise_in_the_cell's_pressure_on_insertion_GPa": 0.32, "estimated_change_at_a_relaxed_volume_eV": {"solution_energy": 0.0, "barrier": -0.04}, "at_the_top": {"neighbours": {"B": {"count": 3, "shortest_Å": 1.62, "mean_Å": 1.68}, "Zr": {"count": 4, "shortest_Å": 2.27, "mean_Å": 2.55}}, "charge_e": -0.8, "volume_Å³": 10.1, "moment_μB": 0.0}, "moving_most_across_the_top": "the guest", "at_the_end": {"neighbours": {"B": {"count": 4, "shortest_Å": 1.7, "mean_Å": 1.74}, "Zr": {"count": 4, "shortest_Å": 2.33, "mean_Å": 2.45}}, "charge_e": -0.69, "volume_Å³": 8.4, "moment_μB": 0.0}, "jump_Å": 2.06, "neighbours_left_behind": 4, "other_atoms_that_moved_over_1_Å": ["B 1.3", "Zr 1.2", "B 1.1"], "band": [[0.0, 0.0], [0.7, 1.09], [0.8, 1.37], [0.9, 1.56], [1.0, 1.47], [1.5, 1.82], [2.0, 0.95], [2.1, 0.94]], "band's_warnings": ["neb_end_point"], "other_bands'_tops_eV": ["1.98 (unfinished)", "1.98 (unfinished)", "2.04 (unfinished)", "2.06 (unfinished)", "2.54 (unfinished)"], "moved_with_spin": false, "rise_in_the_cell's_pressure_from_start_to_top_GPa": 0.96}}, {"cell": 1, "solution_energy_eV": {"r²SCAN": -0.29, "PBEsol": -0.55, "RPBE": -0.34}, "barrier_eV": {"r²SCAN": 1.41, "PBEsol": 1.51, "RPBE": 1.38}, "top_over_the_element_eV": {"r²SCAN": 1.11, "PBEsol": 0.95}, "end_over_start_eV": {"r²SCAN": 1.12, "PBEsol": 1.41, "RPBE": 1.17}, "log10_of_the_hop's_rate_per_s": {"100 °C": {"r²SCAN": -6.1, "PBEsol": -7.5, "RPBE": -5.7, "spread": 1.8}, "400 °C": {"r²SCAN": 2.6, "PBEsol": 1.9, "RPBE": 2.8, "spread": 0.9}}, "in_r²SCAN": {"start's_distance_from_the_void_Å": 0.3, "at_the_start": {"neighbours": {"B": {"count": 3, "shortest_Å": 1.72, "mean_Å": 1.78}, "Zr": {"count": 5, "shortest_Å": 2.41, "mean_Å": 2.59}}, "charge_e": -0.8, "volume_Å³": 10.8, "moment_μB": 0.0, "atoms_near": "B -0.30 1.57 0.65; B -0.38 -1.62 0.58; B -1.01 1.21 -0.98; Zr -0.81 -0.95 -2.06; Zr -2.27 -0.09 0.99; B 1.46 1.89 1.03; Zr 0.48 -0.19 2.55; Zr 2.14 -1.49 0.20; Zr 1.37 1.97 -1.51; B 0.12 -2.94 -0.48; B -2.70 0.70 -1.32; B 2.64 0.73 1.46; B -1.12 1.94 2.17; B -0.59 1.60 -2.83; B -1.51 -1.98 2.23; B 1.08 -2.67 -2.06"}, "host_atoms_displaced_over_1_Å_at_the_start": {"B": 1}, "rise_in_the_cell's_pressure_on_insertion_GPa": 0.32, "estimated_change_at_a_relaxed_volume_eV": {"solution_energy": 0.0, "barrier": -0.02}, "at_the_top": {"neighbours": {"B": {"count": 3, "shortest_Å": 1.7, "mean_Å": 1.78}, "Zr": {"count": 4, "shortest_Å": 2.36, "mean_Å": 2.6}}, "charge_e": -0.78, "volume_Å³": 12.1, "moment_μB": 0.0}, "moving_most_across_the_top": "B, 1.7 Å from the guest", "at_the_end": {"neighbours": {"B": {"count": 5, "shortest_Å": 1.72, "mean_Å": 1.82}, "Zr": {"count": 4, "shortest_Å": 2.46, "mean_Å": 2.71}}, "charge_e": -0.46, "volume_Å³": 8.9, "moment_μB": 0.0}, "jump_Å": 2.44, "neighbours_left_behind": 5, "other_atoms_that_moved_over_1_Å": ["B 1.2"], "band": [[0.0, 0.0], [0.1, 0.13], [0.1, 0.06], [1.2, 1.21], [1.6, 1.38], [1.8, 1.21], [2.0, 1.17], [2.1, 0.84], [2.2, 0.98], [2.3, 1.24], [2.4, 1.11]], "band's_warnings": ["neb_end_point"], "other_bands'_tops_eV": ["1.91", "1.94 (unfinished)", "1.97 (unfinished)", "2.03 (unfinished)", "2.19 (unfinished)"], "moved_with_spin": false, "rise_in_the_cell's_pressure_from_start_to_top_GPa": 0.51}}, {"cell": 2, "solution_energy_eV": {"r²SCAN": -0.04, "PBEsol": -0.41, "RPBE": -0.1}, "barrier_eV": {"r²SCAN": 0.94, "PBEsol": 1.43, "RPBE": 1.01}, "top_over_the_element_eV": {"r²SCAN": 0.89, "PBEsol": 1.03, "RPBE": 0.91}, "end_over_start_eV": {"r²SCAN": 0.37, "PBEsol": 0.91, "RPBE": 0.49}, "log10_of_the_hop's_rate_per_s": {"100 °C": {"r²SCAN": 0.3, "PBEsol": -6.5, "RPBE": -0.8, "spread": 6.8}, "400 °C": {"r²SCAN": 6.1, "PBEsol": 2.4, "RPBE": 5.6, "spread": 3.7}}, "in_r²SCAN": {"start's_distance_from_the_void_Å": 0.4, "at_the_start": {"neighbours": {"B": {"count": 3, "shortest_Å": 1.74, "mean_Å": 1.79}, "Zr": {"count": 4, "shortest_Å": 2.46, "mean_Å": 2.57}}, "charge_e": -0.84, "volume_Å³": 10.7, "moment_μB": 0.0, "atoms_near": "B 0.38 1.58 0.62; B -1.42 -1.10 -0.22; B 1.82 -0.06 0.14; Zr 0.82 -2.32 -0.10; Zr 0.77 -0.35 2.43; Zr -1.93 0.62 1.60; Zr -0.45 -0.79 -2.49; B 2.06 -0.69 -1.68; B -2.86 -0.06 -0.58; B -0.95 2.71 0.98; Zr 1.78 1.88 -1.66; Zr -1.48 2.26 -1.53; B 0.03 2.14 2.28; B -1.38 -2.74 -0.88; B 2.83 -0.99 1.34"}, "host_atoms_displaced_over_1_Å_at_the_start": {}, "rise_in_the_cell's_pressure_on_insertion_GPa": -0.15, "estimated_change_at_a_relaxed_volume_eV": {"solution_energy": 0.0, "barrier": -0.03}, "at_the_top": {"neighbours": {"B": {"count": 2, "shortest_Å": 1.57, "mean_Å": 1.58}, "Zr": {"count": 5, "shortest_Å": 2.4, "mean_Å": 2.73}}, "charge_e": -0.88, "volume_Å³": 11.7, "moment_μB": 0.0, "atoms_near": "B -0.74 1.36 -0.25; B 1.43 -0.47 0.52; Zr -0.12 -1.14 2.10; B -0.98 1.49 1.64; Zr 0.78 1.21 -2.22; Zr -2.66 -0.23 0.87; Zr -0.12 -2.78 -0.57; B 2.01 -1.93 0.91; B -2.02 2.10 0.41; Zr 2.24 1.90 0.41; B 0.92 -1.42 -2.45; Zr 3.29 -0.74 -0.87; B -2.69 -2.06 -0.82; Zr -1.54 -1.35 -2.92"}, "moving_most_across_the_top": "the guest", "at_the_end": {"neighbours": {"B": {"count": 3, "shortest_Å": 1.62, "mean_Å": 1.67}, "Zr": {"count": 4, "shortest_Å": 2.43, "mean_Å": 2.58}}, "charge_e": -0.56, "volume_Å³": 9.6, "moment_μB": 0.0}, "jump_Å": 2.37, "neighbours_left_behind": 4, "other_atoms_that_moved_over_1_Å": ["B 1.2"], "band": [[0.0, 0.0], [0.1, 0.14], [0.4, 0.46], [0.9, 0.72], [1.3], [1.6, 0.67], [2.1, 0.46], [2.4, 0.39]], "other_bands'_tops_eV": ["1.21 (unfinished)", "1.22 (unfinished)", "1.35 (unfinished)", "1.39 (unfinished)", "1.43 (unfinished)"], "moved_with_spin": false, "rise_in_the_cell's_pressure_from_start_to_top_GPa": 1.27}}, {"cell": 2, "solution_energy_eV": {"r²SCAN": -0.1, "PBEsol": -0.29, "RPBE": -0.11}, "barrier_eV": {"r²SCAN": 0.78, "PBEsol": 0.83, "RPBE": 0.75}, "top_over_the_element_eV": {"r²SCAN": 0.68, "PBEsol": 0.54, "RPBE": 0.64}, "end_over_start_eV": {"r²SCAN": 0.32, "PBEsol": 0.45, "RPBE": 0.37}, "log10_of_the_hop's_rate_per_s": {"100 °C": {"r²SCAN": 2.3, "PBEsol": 1.7, "RPBE": 2.7, "spread": 1.0}, "400 °C": {"r²SCAN": 7.3, "PBEsol": 7.0, "RPBE": 7.5, "spread": 0.5}}, "in_r²SCAN": {"start's_distance_from_the_void_Å": 0.7, "at_the_start": {"neighbours": {"B": {"count": 4, "shortest_Å": 1.76, "mean_Å": 1.85}, "Zr": {"count": 4, "shortest_Å": 2.37, "mean_Å": 2.49}}, "charge_e": -0.72, "volume_Å³": 9.7, "moment_μB": 0.0, "atoms_near": "B 0.03 0.44 -1.70; B -0.61 -1.14 -1.24; B -0.87 0.94 1.38; B 0.82 0.49 1.70; Zr 0.70 2.26 -0.17; Zr -1.59 -1.49 0.99; Zr -2.24 0.92 -0.68; Zr 1.61 -2.15 0.00; B 1.28 -1.10 2.33; B 0.90 -0.76 -2.87; B -0.67 2.10 -2.22; B -1.53 2.62 1.09; B -0.70 -3.00 -0.99; B 2.00 2.02 1.83; B 2.57 -0.33 -2.27; Zr 3.46 0.55 0.55"}, "host_atoms_displaced_over_1_Å_at_the_start": {}, "rise_in_the_cell's_pressure_on_insertion_GPa": 0.46, "estimated_change_at_a_relaxed_volume_eV": {"solution_energy": -0.01, "barrier": 0.0}, "at_the_top": {"neighbours": {"B": {"count": 2, "shortest_Å": 1.68, "mean_Å": 1.75}, "Zr": {"count": 4, "shortest_Å": 2.36, "mean_Å": 2.58}}, "charge_e": -0.69, "volume_Å³": 10.7, "moment_μB": 0.0}, "moving_most_across_the_top": "the guest", "at_the_end": {"neighbours": {"B": {"count": 4, "shortest_Å": 1.69, "mean_Å": 1.85}, "Zr": {"count": 4, "shortest_Å": 2.33, "mean_Å": 2.47}}, "charge_e": -0.68, "volume_Å³": 9.6, "moment_μB": 0.0}, "jump_Å": 2.28, "neighbours_left_behind": 5, "other_atoms_that_moved_over_1_Å": [], "band": [[0.0, 0.0], [0.3, 0.31], [0.9], [1.5, 0.26], [1.7, 0.38], [2.0, 0.45], [2.3, 0.29]], "band's_warnings": ["neb_end_point"], "other_bands'_tops_eV": ["0.66", "0.97 (unfinished)", "1.45 (unfinished)", "2.00 (unfinished)"], "moved_with_spin": false, "rise_in_the_cell's_pressure_from_start_to_top_GPa": 0.08}}, {"cell": 3, "solution_energy_eV": {"r²SCAN": -0.2, "PBEsol": -0.31, "RPBE": -0.21}, "barrier_eV": {"r²SCAN": 1.18, "PBEsol": 0.73, "RPBE": 1.02}, "top_over_the_element_eV": {"r²SCAN": 0.99, "PBEsol": 0.42, "RPBE": 0.81}, "end_over_start_eV": {"r²SCAN": 0.88, "PBEsol": 0.53, "RPBE": 0.76}, "log10_of_the_hop's_rate_per_s": {"100 °C": {"r²SCAN": -3.1, "PBEsol": 3.1, "RPBE": -0.9, "spread": 6.2}, "400 °C": {"r²SCAN": 4.3, "PBEsol": 7.7, "RPBE": 5.5, "spread": 3.4}}, "host_settled_by_eV": {"r²SCAN": 0.3}, "in_r²SCAN": {"start's_distance_from_the_void_Å": 1.7, "at_the_start": {"neighbours": {"B": {"count": 4, "shortest_Å": 1.67, "mean_Å": 1.79}, "Zr": {"count": 4, "shortest_Å": 2.47, "mean_Å": 2.62}}, "charge_e": -0.53, "volume_Å³": 9.3, "moment_μB": 0.0, "atoms_near": "B 0.22 1.56 0.53; B 0.69 -1.59 0.04; B -0.97 -1.26 0.75; B -1.81 0.19 0.84; Zr -1.64 1.22 -1.39; Zr -0.85 -1.60 -1.87; B 0.40 -1.86 1.88; Zr -0.23 0.27 2.67; Zr 2.51 0.27 0.97; B 1.65 2.44 -0.27; B 2.53 1.32 -1.19; B 0.02 3.09 -0.21; Zr 2.19 -0.85 -2.18; B 1.02 -2.98 -1.11; B -0.47 0.34 -3.30; B -1.29 -2.01 2.35; B -3.31 0.86 0.41; B 1.76 -1.22 2.88; Zr -1.81 2.68 1.56"}, "host_atoms_displaced_over_1_Å_at_the_start": {"B": 1}, "rise_in_the_cell's_pressure_on_insertion_GPa": 0.59, "estimated_change_at_a_relaxed_volume_eV": {"solution_energy": -0.04, "barrier": 0.06}, "at_the_top": {"neighbours": {"B": {"count": 2, "shortest_Å": 1.73, "mean_Å": 1.74}, "Zr": {"count": 4, "shortest_Å": 2.37, "mean_Å": 2.58}}, "charge_e": -0.76, "volume_Å³": 11.3, "moment_μB": 0.0, "atoms_near": "B -1.28 -0.25 -1.13; B 1.55 0.70 0.39; B 0.51 1.60 1.64; Zr -0.41 2.17 -0.85; Zr 1.53 -1.82 -0.05; B -0.52 -1.66 -1.82; Zr -2.54 0.40 0.87; Zr -1.69 -2.33 0.12; B -0.66 0.97 2.78; B -0.15 -2.33 1.97; B -2.55 0.85 -1.73; B 3.13 0.25 -0.65; B 3.09 -0.25 0.96; B -1.00 2.41 1.96; B 2.59 1.93 -0.82; Zr 1.49 -0.41 2.96; Zr -0.73 0.34 -3.39; B -1.70 -1.73 2.55; B 0.64 -1.91 -2.96"}, "moving_most_across_the_top": "the guest", "at_the_end": {"neighbours": {"B": {"count": 3, "shortest_Å": 1.66, "mean_Å": 1.76}, "Zr": {"count": 4, "shortest_Å": 2.33, "mean_Å": 2.65}}, "charge_e": -0.72, "volume_Å³": 11.0, "moment_μB": 0.0}, "jump_Å": 2.94, "neighbours_left_behind": 7, "other_atoms_that_moved_over_1_Å": [], "band": [[0.0, 0.0], [0.6, -0.03], [1.4, 0.08], [1.8, 0.13], [2.0, 0.9], [2.4], [2.9, 0.94]], "band's_warnings": ["neb_end_point"], "other_bands'_tops_eV": ["1.31", "1.31", "1.39", "1.43"], "moved_with_spin": false}}, {"cell": 3, "solution_energy_eV": {"r²SCAN": -0.52, "PBEsol": -1.0, "RPBE": -0.59}, "barrier_eV": {"r²SCAN": 0.9, "PBEsol": 1.25, "RPBE": 0.9}, "top_over_the_element_eV": {"r²SCAN": 0.38, "PBEsol": 0.25, "RPBE": 0.32}, "end_over_start_eV": {"r²SCAN": 0.62, "PBEsol": 0.94}, "log10_of_the_hop's_rate_per_s": {"100 °C": {"r²SCAN": 0.7, "PBEsol": -4.0, "RPBE": 0.7, "spread": 4.7}, "400 °C": {"r²SCAN": 6.4, "PBEsol": 3.8, "RPBE": 6.4, "spread": 2.6}}, "in_r²SCAN": {"start's_distance_from_the_void_Å": 0.2, "at_the_start": {"neighbours": {"B": {"count": 3, "shortest_Å": 1.74, "mean_Å": 1.76}, "Zr": {"count": 5, "shortest_Å": 2.4, "mean_Å": 2.57}}, "charge_e": -0.92, "volume_Å³": 10.0, "moment_μB": 0.0, "atoms_near": "B -1.24 -0.34 -1.18; B 0.86 1.40 0.62; B 0.26 -1.62 -0.74; Zr 1.87 -0.95 1.16; Zr -1.85 1.58 0.28; Zr -1.34 -1.75 1.07; Zr 1.35 -0.02 -2.24; B 2.37 1.53 -0.23; B -0.99 1.06 -2.43; B -1.42 -2.05 -1.43; Zr -0.16 0.85 2.81; B -2.64 0.56 -1.73; B 0.76 -3.11 0.15; B 0.26 2.83 1.51; B -0.91 2.65 -1.74; B 0.23 -1.55 2.99; B -2.44 0.14 2.36"}, "host_atoms_displaced_over_1_Å_at_the_start": {}, "rise_in_the_cell's_pressure_on_insertion_GPa": -0.46, "estimated_change_at_a_relaxed_volume_eV": {"solution_energy": -0.01, "barrier": -0.01}, "at_the_top": {"neighbours": {"B": {"count": 4, "shortest_Å": 1.65, "mean_Å": 1.81}, "Zr": {"count": 4, "shortest_Å": 2.33, "mean_Å": 2.63}}, "charge_e": -0.47, "volume_Å³": 9.5, "moment_μB": 0.0, "atoms_near": "B -1.53 0.08 0.59; B 1.21 -0.92 0.74; B -0.27 1.62 -0.88; B -1.35 -1.52 0.17; Zr 2.09 0.49 -0.90; Zr 0.53 -2.30 -1.27; Zr -1.88 -0.20 -1.93; B -2.52 1.17 -0.09; Zr -0.76 -0.94 2.52; B 1.23 -2.31 1.73; B -0.49 1.64 -2.67; Zr -1.50 2.17 1.78; B -0.47 3.22 -0.12; B -2.19 -2.61 -0.82; B 1.40 2.27 2.42"}, "moving_most_across_the_top": "the guest", "at_the_end": {"neighbours": {"B": {"count": 4, "shortest_Å": 1.68, "mean_Å": 1.75}, "Zr": {"count": 4, "shortest_Å": 2.31, "mean_Å": 2.57}}, "charge_e": -0.7, "volume_Å³": 9.7, "moment_μB": 0.0}, "jump_Å": 2.05, "neighbours_left_behind": 4, "other_atoms_that_moved_over_1_Å": [], "band": [[0.0, 0.0], [0.1, 0.07], [0.5, 0.57], [1.1, 0.7], [1.8], [2.1, 0.96], [2.0, 0.81]], "other_bands'_tops_eV": ["1.16", "1.16", "1.43 (unfinished)", "1.61 (unfinished)", "1.73 (unfinished)"], "moved_with_spin": false, "rise_in_the_cell's_pressure_from_start_to_top_GPa": 1.34}}], "run_times": ["a search for paths on the learned potential PET-MAD-S 1.6 (121 atoms): 3,236 s on 16 vCPUs (Intel Xeon).", "r²SCAN relaxations and elastic bands in our DFT code, for a guest in a void, 12 runs (121 atoms): 29 to 109 s each on one H100.", "searches for saddles and their ends with a learned potential, and not DFT, 6 runs (121 atoms): 82 to 136 s each on one shared H100.", "searches for lower electronic states, and single points in r²SCAN, PBEsol and RPBE, in our DFT code, 9 runs (120 to 121 atoms): 23 to 73 s each on one H100.", "r²SCAN relaxation of an element's crystal in our DFT code (12 atoms): 8 s on 8 vCPUs (AMD EPYC).", "PBEsol relaxation of an element's crystal in our DFT code (12 atoms): 7 s on 8 vCPUs (AMD EPYC).", "RPBE relaxation of an element's crystal in our DFT code (12 atoms): 7 s on 8 vCPUs (AMD EPYC).", "searches for lower electronic states, and single points in r²SCAN, PBEsol and RPBE, in our DFT code (120 atoms): 20 s on one H200."]}